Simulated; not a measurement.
{"material": "I4/mmm TiAl₃(112) on P6₃/mmc AuSn(0001)", "family": "joints between two conductors", "design": {"substrate": "AuSn", "film": "TiAl3", "fit": 1}, "method": "One abrupt interface between two stoichiometric slabs in vacuum, at 0 K, with the film strained to the substrate. Indices are on the axes of each space group's standard setting. Each crystal was relaxed beforehand in r²SCAN+rVV10 in VASP. The learned potential PET-MAD ranked its faces and endings, and with D3 chose the arrangement, and but for magnetic metals and some other magnets set the film's thinning and inner displacements and each slab's far face, which DFT holds as they are. r²SCAN+rVV10 in our DFT code (PAW, 480 eV, dipole correction) relaxed up to 6 Å on each side of the interface, and the same atoms of each slab alone, for up to three pairs of endings. The values are those of the pair with the highest work of separation less the cost of its two cuts, which is the potential's less what the bare slabs gain in DFT. That pair's bare substrate is then looked up in a table, made once beforehand, of the slabs that this library's calculations relaxed for the same cut of that face. The lowest in the same cell and on the same k-mesh is taken, unless one on another mesh, or in a smaller cell that tiles this one, is clearly lower. Any with more paired anions is passed over. The table's slab is run as it stands, in this cell and on this k-mesh, and here it's 0.36 J/m² lower than the search's own. So the work of separation, the substrate's bare levels and the contact potential are that slab's. The bare film is the search's own, and may not be its lowest.", "check_against_measurements": {"summary": "The works were compared with published values for 30 pairs. The 6 pairs of solid elements, whose values rest on estimated surface energies, were 0.27 J/m² off (root mean square), but the 24 of a metal on a carbide, nitride or boride, mostly measured as liquid drops and then raised by 28% (the median by which the solid metals' calculated surface energies exceed their liquids' measured surface tensions), were 1.3 J/m² too high on average, and their differences hardly beat predicting none (1.15 against 1.26 J/m²). The work functions of 41 faces, nearly all of elements, were 0.31 eV off, and 0.11 eV too low on average. Works between other compounds, and the distance, are unchecked. About a fifth of the library was added after this comparison: most of its magnets, ordered alloys and semimetals, every crystal of over 24 atoms, and those with Pr, Nd or a noble gas.", "properties": {"work of separation": {"bar": "missed, with an error in a change of 1.18 J/m², against a bar of 0.45 and 1.44 for predicting no change", "least_change_taken_as_resolved": "1.45 J/m²"}, "contact potential": {"bar": "missed, with an error in a change of 0.41 eV, against a bar of 0.30 and 0.82 for predicting no change", "least_change_taken_as_resolved": "0.45 eV"}}}, "warnings": ["Nothing tests how far the two crystals would react in time, or whether this interface could be grown. Other faces, endings or oxygen contents can give very different values."], "caution": "Some of these results are doubtful; see the notes after them.", "substrate": {"formula": "AuSn", "space_group": "P6_3/mmc", "lattice_lengths_A": [4.334, 4.334, 5.586], "face": "(0001)", "cells_in_the_ending": 1, "outer_planes_before_relaxing": "Au, Sn at 1.4 Å, Au at 2.8 Å", "on_the_relaxed_bare_face": "each element's outermost atom lies at a depth of 0.0 Å for Au and 0.1 Å for Sn", "bare_work_function_eV": null}, "film": {"formula": "TiAl3", "space_group": "I4/mmm", "lattice_lengths_A": [3.816, 3.816, 8.548], "face": "(112)", "cells_in_the_ending": 1, "outer_planes_before_relaxing": "TiAl₃, TiAl₃ at 2.3 Å", "on_the_relaxed_bare_face": "each element's outermost atom lies at a depth of 0.0 Å for Al and 0.2 Å for Ti", "note": "The lattice lengths are the unstrained crystal's, and the bare levels the strained film's.", "bare_work_function_eV": 4.19}, "fit": "3 cells of TiAl₃(112) on 5 of AuSn(0001), with [1-31] along [1-100], in 81.3 Å² and 122 atoms; the film is strained by +3.6% and −4.0% in the plane and −0.2% along its normal", "values": {"work_of_separation_J_per_m2": 2.24, "shortest_distance_across_A": 2.42, "contact_potential_eV": null}, "standard_errors": {}, "definitions": {"work_of_separation_J_per_m2": "The energy to part the interface into two relaxed slabs, with the film still strained.", "shortest_distance_across_A": "The shortest distance between an atom of the substrate and one of the film.", "contact_potential_eV": "The film's work function less the substrate's, on the bare faces that join."}, "search": ["the learned potential PET-MAD, with D3's dispersion, relaxed 32 placings of 2 pairs of endings, and has a work of separation of 2.69 J/m² for this one, against its own bare slabs", "AuSn ends, before relaxing and in one cell of its face, in Au, Sn at 1.4 Å, Au at 2.8 Å", "TiAl₃ ends, before relaxing and in one cell of its face, in TiAl₃, TiAl₃ at 2.3 Å"], "other_endings": ["with AuSn ending in Sn, Au at 1.4 Å, Sn at 2.8 Å, the search's own cells rank 0.94 J/m² behind in the same DFT, and that pair was taken no further"], "bonding": "shortest distance across 2.42 Å (Al–Au, the film's atom first); contacts within 1.17 times their covalent radii and 0.7 Å of both atoms' shortest: Al–Au 14.8 per nm² at 2.42–2.83 Å, Ti–Au 3.7 per nm² at 2.63–3.07 Å, Ti–Sn 2.5 per nm² at 3.06–3.31 Å", "structure": {"cell_A": [[0.0, 7.507, 0.0], [-10.836, -3.754, 0.0], [0.0, 0.0, 40.32]], "symbols": "Sn Au Sn Au Sn Au Sn Au Sn Au Sn Au Sn Au Sn Au Sn Au Sn Au Sn Au Sn Au Sn Au Sn Au Sn Au Sn Au Sn Au Sn Au Sn Au Sn Au Sn Au Sn Au Sn Au Sn Au Sn Au Ti Al Al Al Ti Al Al Al Ti Al Al Al Ti Al Al Al Ti Al Al Al Ti Al Al Al Ti Al Al Al Ti Al Al Al Ti Al Al Al Ti Al Al Al Ti Al Al Al Ti Al Al Al Ti Al Al Al Ti Al Al Al Ti Al Al Al Ti Al Al Al Ti Al Al Al Ti Al Al Al", "substrate_atoms": 50, "positions_from_the_learned_potential_A": [[-6.51, 1.25, 7.27], [-8.67, 0.0, 8.46], [-8.67, 2.5, 9.9], [-8.67, -0.0, 11.33], [-6.5, 1.25, 12.74], [-8.67, 0.0, 14.14], [-8.61, 2.52, 15.52], [-8.78, 0.1, 16.86], [-6.39, 1.55, 18.84], [-8.5, -0.13, 19.54], [-2.17, 1.25, 7.27], [-4.34, 0.0, 8.46], [-4.34, 2.5, 9.9], [-4.34, -0.0, 11.33], [-2.17, 1.25, 12.74], [-4.33, 0.0, 14.14], [-4.33, 2.5, 15.55], [-4.41, 0.04, 16.99], [-1.96, 1.29, 18.15], [-3.96, 0.3, 19.75], [-4.34, 5.0, 7.27], [-6.51, 3.75, 8.46], [-6.5, -1.25, 9.9], [-6.5, 3.75, 11.33], [-4.33, 5.0, 12.74], [-6.5, 3.75, 14.14], [-6.49, -1.24, 15.55], [-6.39, 3.71, 17.02], [-4.45, 5.22, 18.54], [-6.88, 4.48, 19.79], [-8.68, -2.5, 7.27], [-0.01, 0.0, 8.46], [-0.0, 2.5, 9.9], [-0.0, -0.0, 11.33], [-8.67, -2.5, 12.74], [0.0, 0.0, 14.14], [-0.03, 2.49, 15.44], [-0.0, 7.3, 16.87], [-8.73, -2.47, 17.89], [-10.65, -3.67, 19.63], [-0.01, 5.0, 7.27], [-2.17, 3.75, 8.46], [-2.17, 6.26, 9.9], [-2.17, 3.75, 11.33], [0.0, 5.0, 12.74], [-2.17, 3.75, 14.14], [-2.21, 6.25, 15.53], [-2.14, 3.82, 16.93], [-0.04, 4.92, 18.6], [-2.53, 3.59, 19.64], [-4.88, 1.64, 32.93], [-6.51, -0.42, 33.05], [-3.89, -1.16, 33.02], [-2.1, 0.64, 33.02], [-7.61, 0.82, 30.79], [-5.84, 2.73, 30.7], [-3.11, 1.75, 30.74], [-4.92, -0.1, 30.73], [-3.2, 0.05, 28.47], [-5.01, 5.68, 28.46], [-5.91, 0.98, 28.47], [-4.1, 2.88, 28.46], [-6.04, -0.76, 26.19], [-4.23, 1.12, 26.19], [-5.13, 3.93, 26.19], [-6.94, 2.07, 26.19], [-5.2, 2.21, 23.93], [-7.05, 0.36, 23.97], [-4.3, -0.61, 23.93], [-2.52, 1.31, 23.9], [-4.37, 5.17, 21.6], [-2.56, -0.45, 21.67], [-3.51, 2.33, 21.63], [-5.4, 0.5, 21.78], [-1.27, 5.39, 32.93], [-2.9, 3.34, 33.05], [-0.28, 2.6, 33.02], [-9.32, 0.64, 33.02], [-4.0, 4.58, 30.79], [-2.23, 6.49, 30.7], [-10.34, 1.75, 30.74], [-1.31, 3.65, 30.73], [-10.42, 0.05, 28.47], [-1.4, 1.93, 28.46], [-2.29, 4.74, 28.47], [-0.49, 6.63, 28.46], [-2.42, 3.0, 26.19], [-0.62, 4.88, 26.19], [-1.52, 0.18, 26.19], [-3.33, 5.82, 26.19], [-1.6, 5.98, 23.91], [-3.42, 4.11, 23.94], [-0.69, 3.13, 23.97], [-9.73, 1.29, 23.94], [-0.8, 1.47, 21.68], [-9.92, -0.33, 21.66], [-10.69, 2.39, 21.71], [-1.67, 4.26, 21.83], [-8.49, -2.12, 32.93], [-10.13, 3.34, 33.05], [-7.51, 2.6, 33.02], [-5.71, 4.4, 33.02], [-0.39, 0.82, 30.79], [-9.46, -1.02, 30.7], [-6.72, -2.0, 30.74], [-8.54, 3.65, 30.73], [-6.81, 3.81, 28.47], [-8.62, 1.93, 28.46], [-9.52, -2.77, 28.47], [-7.72, -0.88, 28.46], [-9.65, 3.0, 26.19], [-7.84, -2.63, 26.19], [-8.74, 0.18, 26.19], [-10.55, -1.68, 26.19], [-8.83, -1.54, 23.89], [-10.63, -3.4, 23.93], [-7.93, 3.16, 23.91], [-6.14, 5.07, 23.89], [-8.0, 1.45, 21.67], [-6.13, 3.24, 21.74], [-7.19, -1.26, 21.62], [-8.92, 4.27, 21.6]], "relaxed_positions_A": [[-6.51, 1.25, 7.27], [-8.67, 0.0, 8.46], [-8.67, 2.5, 9.9], [-8.67, -0.0, 11.33], [-6.5, 1.25, 12.74], [-8.67, 0.0, 14.14], [-8.62, 2.48, 15.55], [-8.75, 0.07, 16.88], [-6.36, 1.57, 18.81], [-8.47, -0.07, 19.56], [-2.17, 1.25, 7.27], [-4.34, 0.0, 8.46], [-4.34, 2.5, 9.9], [-4.34, -0.0, 11.33], [-2.17, 1.25, 12.74], [-4.33, 0.0, 14.14], [-4.34, 2.49, 15.57], [-4.39, 0.05, 17.01], [-1.98, 1.27, 18.2], [-4.0, 0.26, 19.76], [-4.34, 5.0, 7.27], [-6.51, 3.75, 8.46], [-6.5, -1.25, 9.9], [-6.5, 3.75, 11.33], [-4.33, 5.0, 12.74], [-6.5, 3.75, 14.14], [-6.5, -1.26, 15.56], [-6.43, 3.74, 17.01], [-4.43, 5.2, 18.51], [-6.85, 4.47, 19.77], [-8.68, -2.5, 7.27], [-0.01, 0.0, 8.46], [-0.0, 2.5, 9.9], [-0.0, -0.0, 11.33], [-8.67, -2.5, 12.74], [0.0, 0.0, 14.14], [-0.05, 2.47, 15.48], [-0.0, 7.33, 16.89], [-8.78, -2.45, 18.0], [-10.69, -3.71, 19.67], [-0.01, 5.0, 7.27], [-2.17, 3.75, 8.46], [-2.17, 6.26, 9.9], [-2.17, 3.75, 11.33], [0.0, 5.0, 12.74], [-2.17, 3.75, 14.14], [-2.22, 6.23, 15.55], [-2.16, 3.81, 16.95], [-0.04, 4.91, 18.58], [-2.58, 3.55, 19.66], [-4.87, 1.63, 32.95], [-6.5, -0.42, 33.07], [-3.88, -1.17, 33.04], [-2.09, 0.64, 33.04], [-7.6, 0.81, 30.81], [-5.83, 2.72, 30.72], [-3.1, 1.74, 30.76], [-4.91, -0.11, 30.76], [-3.19, 0.04, 28.49], [-5.0, 5.67, 28.49], [-5.89, 0.98, 28.49], [-4.09, 2.87, 28.49], [-6.02, -0.76, 26.21], [-4.22, 1.11, 26.21], [-5.12, 3.92, 26.22], [-6.93, 2.06, 26.21], [-5.2, 2.19, 23.93], [-7.06, 0.35, 23.98], [-4.29, -0.63, 23.95], [-2.5, 1.28, 23.92], [-4.37, 5.16, 21.57], [-2.54, -0.47, 21.64], [-3.51, 2.31, 21.65], [-5.4, 0.48, 21.8], [-1.26, 5.38, 32.95], [-2.89, 3.33, 33.07], [-0.27, 2.59, 33.04], [-9.31, 0.64, 33.04], [-3.99, 4.57, 30.81], [-2.22, 6.48, 30.72], [-10.33, 1.74, 30.76], [-1.3, 3.65, 30.76], [-10.41, 0.04, 28.49], [-1.39, 1.92, 28.49], [-2.28, 4.73, 28.49], [-0.48, 6.62, 28.49], [-2.41, 2.99, 26.21], [-0.61, 4.87, 26.21], [-1.51, 0.17, 26.22], [-3.32, 5.81, 26.21], [-1.6, 5.96, 23.92], [-3.42, 4.1, 23.94], [-0.69, 3.11, 23.99], [-9.72, 1.25, 23.96], [-0.79, 1.46, 21.69], [-9.92, -0.35, 21.64], [-10.69, 2.36, 21.74], [-1.67, 4.23, 21.82], [-8.48, -2.12, 32.95], [-10.12, 3.33, 33.07], [-7.5, 2.59, 33.04], [-5.7, 4.39, 33.04], [-0.38, 0.81, 30.81], [-9.45, -1.03, 30.72], [-6.71, -2.01, 30.76], [-8.53, 3.65, 30.76], [-6.8, 3.8, 28.49], [-8.61, 1.92, 28.49], [-9.51, -2.78, 28.49], [-7.7, -0.89, 28.49], [-9.64, 2.99, 26.21], [-7.83, -2.64, 26.21], [-8.73, 0.17, 26.22], [-10.54, -1.69, 26.21], [-8.83, -1.56, 23.89], [-10.63, -3.42, 23.94], [-7.93, 3.15, 23.93], [-6.13, 5.05, 23.9], [-8.0, 1.43, 21.68], [-6.17, 3.25, 21.75], [-7.19, -1.29, 21.62], [-8.91, 4.24, 21.6]], "largest_force_eV_per_A": 0.017}, "notes_on_the_results": {"warnings": ["Alone, the slab of AuSn has rearranged, moving an atom of Au by 2.9 Å. Its bare levels are that slab's, and the work is measured against it.", "The method joins the film to the table's slab again only where under 0.5 J/m² of work is left, so this joined cell is the search's own, and may not be the lowest. A lower one would have a higher work, and could have another line-up and dipole.", "The comparison with measurements had each search's own bare slabs and joined cell, so it doesn't test a work that is found this way."], "why_null": "Values of bare_work_function_eV and contact_potential_eV that aren't known to be sound are left out."}, "run_times": ["structure search with the learned potential PET-MAD and D3 (122 atoms): 169 s on 16 vCPUs (Intel Xeon).", "r²SCAN+rVV10 relaxation of a slab in our DFT code, 5 runs (50 to 122 atoms): 29 to 202 s each on 16 vCPUs (AMD EPYC).", "r²SCAN+rVV10 single point of a slab in our DFT code, 5 runs (50 to 122 atoms): 75 to 525 s each on 16 vCPUs (AMD EPYC).", "r²SCAN+rVV10 single point of the table's slab in our DFT code (50 atoms): 140 s on 16 vCPUs (AMD EPYC)."]}